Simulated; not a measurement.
{"formula": "SrAuZn2In", "space_group": "Imm2", "property": "electric field gradients and quadrupole couplings", "method": {"name": "r²SCAN", "program": "dft", "known_error": "These runs use's own PAW data, which differ from the ground state's."}, "notes": ["The gradients are for atoms at rest. Vzz is the tensor's principal value of largest size. A coupling is the size of eQVzz/h, for the isotope's tabulated quadrupole moment Q (Stone, IAEA, INDC(NDS)-0833, 2021). A site's number counts its element's sites in the structure's order.", "Spin–orbit coupling is left out, which can move the gradients at and beside Au and In. In our tests it moved some heavy elements' by next to nothing, and Bi's in Bi₂Se₃ by over half."], "caution": "Some of these results are doubtful; see the notes after them.", "structure": {"cell": {"a": 4.403, "b": 4.393, "c": 11.567}, "sites": [["Sr", "2a", 0, 0, 0], ["Au", "2a", 0, 0, 0.3937], ["Zn", "2a", 0, 0, 0.6157], ["Zn", "2b", 0, 0.5, 0.2494], ["In", "2b", 0, 0.5, 0.7488]], "relaxed_in": "r²SCAN", "starting_structure": "a calculated one from the Alexandria database"}, "values": {"sites": {"Sr": {"Vzz_1e21_V_per_m2": 3.79, "asymmetry": 0.08, "isotope": "87Sr", "quadrupole_coupling_size_MHz": 28.0, "highest_NQR_line_MHz": 4.66}, "Au": {"Vzz_1e21_V_per_m2": -10.3, "asymmetry": 0.99, "isotope": "197Au", "quadrupole_coupling_size_MHz": 137, "highest_NQR_line_MHz": 78.7}, "Zn1": {"Vzz_1e21_V_per_m2": -2.39, "asymmetry": 0.9, "isotope": "67Zn", "quadrupole_coupling_size_MHz": 7.05, "highest_NQR_line_MHz": 1.9}, "Zn2": {"Vzz_1e21_V_per_m2": -0.23, "asymmetry": 0.38, "isotope": "67Zn", "quadrupole_coupling_size_MHz": 0.686, "highest_NQR_line_MHz": 0.2}, "In": {"Vzz_1e21_V_per_m2": -5.43, "asymmetry": 0.53, "isotope": "115In", "quadrupole_coupling_size_MHz": 101, "highest_NQR_line_MHz": 16.5}}}, "ground_state": {"method": "r²SCAN", "program": "dft", "energy_above_hull_meV_per_atom": 46, "magnetic_order": "none"}, "notes_on_the_results": {"notes": ["By Löwdin's projections in the DFT code, Au's d orbitals hold 9.69 electrons, and dxy + dx²−y² − (dxz + dyz)/2 − dz² is 0.00, with z along the axis of Vzz. These counts move charge from anions to cations, so they compare only between sites with like neighbours, and to about 0.03 electron. A positive imbalance makes Vzz more positive, but uneven p orbitals, which aren't counted, often outweigh it.", "The gradient at Au is less sure than the known error says. Those of linear gold(I) were 11 to 38% too small, and those of square-planar gold(III) up to 1.9 mm/s off, most of all where the measured one is near zero.", "At Sr, Zn1, Zn2 and In, a coarser mesh of k-points may change the gradient by up to a quarter, or by 0.04 × 10²¹ V/m² where it is small.", "Where the asymmetry is near 1, Vzz's sign and axis say little."]}, "run_times": {"this_property": ["r²SCAN single point with electric field gradients (5 atoms, 3,840 k-points): 2.3 min on 4 vCPUs (Intel Xeon).", "r²SCAN single point with electric field gradients on a coarser k-mesh as a check (5 atoms, 1,600 k-points): 25 s on 4 vCPUs (Intel Xeon).", "r²SCAN single point (5 atoms, 864 k-points): 41 s on 4 vCPUs (AMD EPYC).", "Together these used 14 vCPU-minutes."]}}